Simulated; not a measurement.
{"formula": "InTe", "space_group": "P-6m2", "property": "band gap under pressure", "method": {"name": "r²SCAN+rVV10, from cells of slightly less and more volume with the shape and atoms relaxed, at 0 K", "program": "dft", "known_error": "In our tests of r²SCAN on nine mostly stiff crystals without moments, the gap's dE/d ln V was on average 1.0 eV from the measured one and its dE/dP 7 meV per GPa, though a soft crystal's error per GPa can be many times that."}, "notes": ["Its molecules, chains or layers are only weakly bound to one another, so the modulus, and any slope per GPa, is rough.", "The slopes leave out spin–orbit coupling, which can change them.", "The remaining notes are on the crystal's structure and ground state.", "Without spin–orbit coupling, a narrow gap in r²SCAN+rVV10 of a compound of Sb, Te, Hg or Tl can be too wide as well as too narrow."], "caution": "Some of these results are doubtful; see the notes after them.", "values": {"gap_slope_with_pressure_meV_per_GPa": -7.6, "gap_slope_with_log_volume_eV": 0.16, "least_direct_gap_slope_with_log_volume_eV": 0.16, "hydrostatic_bulk_modulus_GPa": 21.2}, "measured": ["Measured on InTe (I4/mcm): bulk modulus 28.7 GPa (high-pressure diffraction)."], "structure": {"cell": {"a": 4.312, "c": 17.774}, "sites": [["In", "2g", 0, 0, 0.0782], ["In", "2h", "1/3", "2/3", 0.4218], ["Te", "2g", 0, 0, 0.3443], ["Te", "2i", "2/3", "1/3", 0.1558]], "relaxed_in": "r²SCAN+rVV10", "starting_structure": "a guess, made by putting other elements into another crystal's structure, and relaxing or resizing it with learned potentials"}, "ground_state": {"method": "r²SCAN+rVV10", "program": "dft", "energy_above_hull_meV_per_atom": 0, "band_gap_eV": 0.75, "band_gap_with_spin_orbit_eV": 0.66, "magnetic_order": "none"}, "notes_on_the_results": {"notes": ["With 2% less and more volume (steps of 0.02 in ln V), and the shape and atoms relaxed, the pressure changes by +0.47 and −0.38 GPa, which is a bulk modulus of 21.2 GPa. Each 1% of volume changes a by 0.20% and c by 0.61%.", "The r²SCAN+rVV10 gap changes by −2 meV when squeezed and by +5 meV when stretched, so dE/d ln V is 0.16 eV and dE/dP is −7.6 meV per GPa. The two sides differ, so that slope is rough.", "The gap stays direct, so the least direct gap has nearly the same slope.", "A slope of under 1 eV in the volume is within the method's error, so even its sign is unsure."]}, "run_times": {"this_property": ["r²SCAN+rVV10 relaxation in a fixed cell, 7 runs (8 atoms, 243 k-points): from 8 s (1 step) to 21 s (5 steps) on 16 vCPUs, summing to 83 s.", "r²SCAN+rVV10 single point with band energies, 3 runs (8 atoms, 98 k-points, bands at 26 k-points): 17 to 18 s each on 4 vCPUs (AMD EPYC), summing to 52 s.", "Together these used 26 vCPU-minutes."]}}